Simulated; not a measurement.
{"formula": "La2SiO5", "space_group": "C2/c", "property": "Raman spectrum", "method": {"name": "harmonic modes at Γ, from force constants, Born charges and Raman tensors by perturbation theory in r²SCAN, with Placzek's formula for a powder's areas at 532 nm and 300 K, off resonance", "program": "The DFT code, with our own scripts for the modes, their symmetries and their areas", "known_error": "In our tests on 40 insulators, half of 110 measured Raman lines were met within 1.4%, and nine in ten within 7%; the line of largest area was the one that is measured strongest in 8 of 10 crystals (whose spectra we took from memory), and no efficiency was set against a measured one."}, "notes": ["Strongest means of largest area. Widths aren't calculated, and a narrow line may stand taller.", "Only a few kinds of bond are examined in naming a mode's motion, so it may also stretch others.", "The remaining notes are on the crystal's structure and ground state.", "The gap in r²SCAN is typically 20 to 30% too narrow, by our tests."], "caution": "Some of these results are doubtful; see the notes after them.", "structure": {"cell": {"a": 14.846, "b": 7.052, "c": 11.072, "beta": 121.6}, "sites": [["La", "8f", 0.0369, 0.2495, 0.4628], ["La", "8f", 0.1461, 0.1235, 0.8313], ["Si", "8f", 0.1787, 0.4153, 0.3126], ["O", "8f", 0.0167, 0.0891, 0.8947], ["O", "8f", 0.0964, 0.5143, 0.1589], ["O", "8f", 0.118, 0.2203, 0.3124], ["O", "8f", 0.1913, 0.4448, 0.9386], ["O", "8f", 0.2067, 0.13, 0.6649]], "relaxed_in": "r²SCAN", "starting_structure": "a calculated one from the Alexandria database"}, "values": {"lines_allowed_by_symmetry": 48, "strongest_line_cm-1": 329, "strongest_line_percent_of_area": 9, "strongest_line_efficiency_1e-9_per_cm_per_sr": 35, "total_efficiency_1e-9_per_cm_per_sr": 380, "lines": [{"frequency_cm-1": 65, "symmetry": "Bg", "area_percent_of_strongest": 3, "kinetic_energy_and_motion": "La 88%"}, {"frequency_cm-1": 72, "symmetry": "Ag", "area_percent_of_strongest": 48, "kinetic_energy_and_motion": "La 81%, O 16%"}, {"frequency_cm-1": 75, "symmetry": "Bg", "area_percent_of_strongest": 10, "kinetic_energy_and_motion": "La 79%, O 19%"}, {"frequency_cm-1": 93, "symmetry": "Ag", "area_percent_of_strongest": 66, "kinetic_energy_and_motion": "La 69%, O 24%"}, {"frequency_cm-1": 107, "symmetry": "Bg", "area_percent_of_strongest": 14, "kinetic_energy_and_motion": "La 76%, O 24%"}, {"frequency_cm-1": 110, "symmetry": "Ag", "area_percent_of_strongest": 35, "kinetic_energy_and_motion": "O 46%, La 42%"}, {"frequency_cm-1": 125, "symmetry": "Bg", "area_percent_of_strongest": 24, "kinetic_energy_and_motion": "La 60%, O 30%"}, {"frequency_cm-1": 133, "symmetry": "Ag", "area_percent_of_strongest": 8, "kinetic_energy_and_motion": "La 83%"}, {"frequency_cm-1": 135, "symmetry": "Bg", "area_percent_of_strongest": 2, "kinetic_energy_and_motion": "La 53%, O 43%"}, {"frequency_cm-1": 141, "symmetry": "Ag", "area_percent_of_strongest": 13, "kinetic_energy_and_motion": "La 90%"}, {"frequency_cm-1": 148, "symmetry": "Bg", "area_percent_of_strongest": 5, "kinetic_energy_and_motion": "La 84%"}, {"frequency_cm-1": 148, "symmetry": "Ag", "area_percent_of_strongest": 7, "kinetic_energy_and_motion": "La 67%, O 27%"}, {"frequency_cm-1": 168, "symmetry": "Bg", "area_percent_of_strongest": 1, "kinetic_energy_and_motion": "O 72%, La 21%"}, {"frequency_cm-1": 175, "symmetry": "Ag", "area_percent_of_strongest": 42, "kinetic_energy_and_motion": "O 69%, La 28%; turns SiO₄ groups"}, {"frequency_cm-1": 182, "symmetry": "Bg", "area_percent_of_strongest": 2, "kinetic_energy_and_motion": "O 62%, La 32%"}, {"frequency_cm-1": 190, "symmetry": "Ag", "area_percent_of_strongest": 32, "kinetic_energy_and_motion": "La 50%, O 43%"}, {"frequency_cm-1": 206, "symmetry": "Bg", "area_percent_of_strongest": "<1", "kinetic_energy_and_motion": "La 59%, O 41%"}, {"frequency_cm-1": 208, "symmetry": "Ag", "area_percent_of_strongest": 20, "kinetic_energy_and_motion": "O 73%; stretches La–O"}, {"frequency_cm-1": 229, "symmetry": "Bg", "area_percent_of_strongest": 7, "kinetic_energy_and_motion": "O 76%, Si 16%; shifts SiO₄ groups"}, {"frequency_cm-1": 229, "symmetry": "Ag", "area_percent_of_strongest": 27, "kinetic_energy_and_motion": "O 48%, La 44%"}, {"frequency_cm-1": 234, "symmetry": "Bg", "area_percent_of_strongest": 48, "kinetic_energy_and_motion": "O 65%, Si 27%; shifts SiO₄ groups"}, {"frequency_cm-1": 245, "symmetry": "Ag", "area_percent_of_strongest": 26, "kinetic_energy_and_motion": "O 71%, La 16%; stretches La–O"}, {"frequency_cm-1": 247, "symmetry": "Bg", "area_percent_of_strongest": 33, "kinetic_energy_and_motion": "O 74%, La 16%; stretches La–O"}, {"frequency_cm-1": 260, "symmetry": "Ag", "area_percent_of_strongest": 11, "kinetic_energy_and_motion": "O 83%; turns SiO₄ groups"}, {"frequency_cm-1": 297, "symmetry": "Bg", "area_percent_of_strongest": 91, "kinetic_energy_and_motion": "O 97%; stretches La–O"}, {"frequency_cm-1": 307, "symmetry": "Ag", "area_percent_of_strongest": 91, "kinetic_energy_and_motion": "O 97%; stretches La–O"}, {"frequency_cm-1": 329, "symmetry": "Ag", "area_percent_of_strongest": 100, "kinetic_energy_and_motion": "O 99%; stretches La–O"}, {"frequency_cm-1": 337, "symmetry": "Bg", "area_percent_of_strongest": 7, "kinetic_energy_and_motion": "O 92%; stretches La–O"}, {"frequency_cm-1": 366, "symmetry": "Ag", "area_percent_of_strongest": 60, "kinetic_energy_and_motion": "O 98%; bends SiO₄ groups"}, {"frequency_cm-1": 366, "symmetry": "Bg", "area_percent_of_strongest": 21, "kinetic_energy_and_motion": "O 99%; bends SiO₄ groups"}, {"frequency_cm-1": 384, "symmetry": "Ag", "area_percent_of_strongest": 32, "kinetic_energy_and_motion": "O 96%; bends SiO₄ groups"}, {"frequency_cm-1": 395, "symmetry": "Bg", "area_percent_of_strongest": 4, "kinetic_energy_and_motion": "O 88%; stretches La–O"}, {"frequency_cm-1": 445, "symmetry": "Bg", "area_percent_of_strongest": 10, "kinetic_energy_and_motion": "O 97%; stretches La–O"}, {"frequency_cm-1": 457, "symmetry": "Ag", "area_percent_of_strongest": 38, "kinetic_energy_and_motion": "O 92%; stretches La–O"}, {"frequency_cm-1": 492, "symmetry": "Ag", "area_percent_of_strongest": 7, "kinetic_energy_and_motion": "O 72%, Si 27%; bends SiO₄ groups"}, {"frequency_cm-1": 507, "symmetry": "Bg", "area_percent_of_strongest": 2, "kinetic_energy_and_motion": "O 73%, Si 27%; bends SiO₄ groups"}, {"frequency_cm-1": 514, "symmetry": "Bg", "area_percent_of_strongest": "<1", "kinetic_energy_and_motion": "O 73%, Si 26%; bends SiO₄ groups"}, {"frequency_cm-1": 523, "symmetry": "Ag", "area_percent_of_strongest": 8, "kinetic_energy_and_motion": "O 76%, Si 23%; bends SiO₄ groups"}, {"frequency_cm-1": 538, "symmetry": "Ag", "area_percent_of_strongest": 2, "kinetic_energy_and_motion": "O 79%, Si 20%; bends SiO₄ groups"}, {"frequency_cm-1": 540, "symmetry": "Bg", "area_percent_of_strongest": 5, "kinetic_energy_and_motion": "O 85%; bends SiO₄ groups"}, {"frequency_cm-1": 848, "symmetry": "Bg", "area_percent_of_strongest": 2, "kinetic_energy_and_motion": "O 99%; stretches Si–O symmetrically"}, {"frequency_cm-1": 852, "symmetry": "Ag", "area_percent_of_strongest": 65, "kinetic_energy_and_motion": "O 96%; stretches Si–O symmetrically"}, {"frequency_cm-1": 868, "symmetry": "Bg", "area_percent_of_strongest": "<1", "kinetic_energy_and_motion": "O 57%, Si 43%; stretches Si–O antisymmetrically"}, {"frequency_cm-1": 869, "symmetry": "Ag", "area_percent_of_strongest": 7, "kinetic_energy_and_motion": "O 59%, Si 41%; stretches Si–O antisymmetrically"}, {"frequency_cm-1": 889, "symmetry": "Ag", "area_percent_of_strongest": 8, "kinetic_energy_and_motion": "O 56%, Si 44%; stretches Si–O antisymmetrically"}, {"frequency_cm-1": 915, "symmetry": "Bg", "area_percent_of_strongest": 5, "kinetic_energy_and_motion": "O 56%, Si 44%; stretches Si–O antisymmetrically"}, {"frequency_cm-1": 926, "symmetry": "Ag", "area_percent_of_strongest": 32, "kinetic_energy_and_motion": "O 57%, Si 43%; stretches Si–O antisymmetrically"}, {"frequency_cm-1": 959, "symmetry": "Bg", "area_percent_of_strongest": 5, "kinetic_energy_and_motion": "O 59%, Si 41%; stretches Si–O antisymmetrically"}], "optical_modes_by_where_symmetry_allows_them": {"Raman": "24Ag + 24Bg", "infrared": "23Au + 22Bu"}, "mean_electronic_permittivity": 3.48}, "ground_state": {"method": "r²SCAN", "program": "dft", "energy_above_hull_meV_per_atom": 23, "magnetic_order": "none"}, "notes_on_the_results": {"notes": ["The line at 297 cm⁻¹ is 91% as strong as the strongest, so a small error could make them change places.", "In the vibration at 329 cm⁻¹, with the largest move of an atom taken as 0.1 Å, the first-order changes of length include −0.07 to +0.07 Å for La–O (2.38 to 2.70 Å long, and changing most at 2.41).", "For the three strongest lines, the sites with at least 15% of the kinetic energy are: O1 (88%) in the Ag line at 329 cm⁻¹; O1 (90%) in the Bg line at 297 cm⁻¹; O1 (89%) in the Ag line at 307 cm⁻¹. An element's sites are numbered in the structure's order.", "A separate calculation of its harmonic spectrum, by frozen waves, found no imaginary mode at its own wavevectors.", "The remaining notes are on the crystal's structure and ground state.", "The crystal lies 23 meV per atom above another structure of this formula, one from the Materials Project in space group P2_1/c."]}, "run_times": {"this_property": ["r²SCAN DFPT Γ-point phonons, permittivity and Born charges with their ground state (32 atoms, 24 k-points, further k-points of its own for the field's response): 1.7 min on 16 vCPUs (AMD EPYC).", "r²SCAN DFPT Raman tensors and χ⁽²⁾ with their ground state (32 atoms, 18 k-points, further k-points of its own for the field's response): 2.0 min on 16 vCPUs (AMD EPYC).", "Together these used 59 vCPU-minutes."]}}